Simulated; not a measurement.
{"formula": "La2Pt6SiB", "space_group": "I4mm", "property": "optical response and colour of a metal", "method": {"name": "r²SCAN", "program": "dft", "known_error": "In our tests on 21 metals, its reflectance near 633 nm missed the measured one by 4 percentage points in the median, but by 19 to 28 in copper, TiN and AuAl₂, and in an earlier test by 38 in VN."}, "notes": ["The spectrum is that of independent particles, without local fields or spin–orbit coupling. The free electrons' damping isn't calculated, but taken as 0.1 eV. The transitions between bands are smeared by 0.1 eV, and their lifetimes, which would smooth peaks and dips, are left out.", "A reflectance is a flat surface's at normal incidence, and the colour is that of its mirror reflection in daylight. They and ε are means over polarisations. The film is free-standing and has that mean ε, and the sunlight is AM1.5G. The sphere is far smaller than the wavelength, and a value for a range is a mean over photon energy.", "r²SCAN misplaces the f levels of La, so the transitions from or to them are unreliable.", "The lowest plasmon is taken as the first energy at which ε₁ rises through zero with an ε₂ under 2, or under 5 if that zero is sharp. The strongest peak of energy loss can lie far higher. Over 8 eV ε₁ often grazes zero, so the plasmon can be many eV wide, and another zero could have counted. Its energy hasn't been tested against measurement."], "values": {"unscreened_plasma_energy_of_free_electrons_eV": 3.83, "least_unscreened_plasma_energy_over_polarisations_eV": 3.19, "polarisation_of_plasmon_and_onset": "along c", "lowest_plasmon_eV": 13.05, "interband_onset_eV": null, "reflectance_percent": {"450 nm": 51, "550 nm": 50, "633 nm": 63, "650 nm": 64}, "permittivity_at_633_nm": {"ε1": -7.4, "ε2": 25}, "interband_ε2": {"0.5 eV": 21, "0.75 eV": 23, "1 eV": 30, "1.25 eV": 33, "1.5 eV": 33, "2 eV": 22, "3 eV": 14, "5 eV": 6.8}, "plasmonic_quality_−ε1/ε2_at_633_nm": 0.3, "colour_CIELAB": {"L*": 78, "a*": 6, "b*": 2, "C*": 6}, "sunlight_absorbed_by_an_opaque_piece_percent": 43, "daylight_through_a_10_nm_film_percent": 24, "width_of_hyperbolic_range_eV": 0.0, "absorption_of_a_small_sphere_in_water_um2_per_um3": {"400 to 700 nm": 14, "700 to 1350 nm": 3.8}, "mean_interband_ε2_from_800_to_2500_nm": 28}, "structure": {"cell": {"a": 5.798, "c": 10.621}, "sites": [["La", "4b", 0, 0.5, 0], ["Pt", "2a", 0, 0, 0.0571], ["Pt", "2a", 0, 0, 0.5672], ["Pt", "8c", 0.2407, 0.2407, 0.7531], ["Si", "2a", 0, 0, 0.3508], ["B", "2a", 0, 0, 0.8573]], "relaxed_in": "r²SCAN", "starting_structure": "a calculated one from the Alexandria database"}, "ground_state": {"method": "r²SCAN", "program": "dft", "energy_above_hull_meV_per_atom": 20, "magnetic_order": "none"}, "notes_on_the_results": {"notes": ["The free electrons' plasma energy is 3.83 eV (3.2 across c and 4.9 along c). The plasmon is given for light polarised along c, where the crystal conducts best. That polarisation's ε₁ first rises through zero at 1.06 eV, but with an ε₂ of 27 that is too damped to count as a plasmon. The lowest zero that is sharp, or has little loss, is the plasmon at 13.05 eV.", "Up to 8 eV, the mean ε₂ of the transitions between bands has a local peak of 34 at 1.7 eV. For light polarised along c, the ε₂ of the transitions between bands is already over 1 at 0.3 eV, the lowest energy that is looked at, so no onset is given. A clear window, in which it stays under 1 just above the plasmon, is looked for only where the plasmon lies under 5 eV.", "At 633 nm, depending on the polarisation, it reflects 65% across c and 59% along c, a contrast of 6 points.", "The absorption of a small sphere of it in water has no strong, clear peak between 0.5 and 5 eV, but rises to 67 μm² per μm³ by 5 eV. The sphere's plasmon needs ε₁ near −3.5 and a small ε₂.", "From 5.04 eV to 7.06 eV, ε₁ is negative for one polarisation and positive for another, and that is the widest of several such stretches. But to count as hyperbolic it has to be larger in size than ε₂ in both, and no such range is 0.05 eV wide. Within that stretch it comes nearest at 6.36 eV, where ε is −0.97 + 5.5i across c and 1.0 + 6.1i along c."]}, "run_times": {"this_property": ["r²SCAN single point with independent-particle optics (10 atoms, 392 k-points, 196-point k-mesh for the optics, 177 bands, k·p interpolation between the k-points): 1.9 min on 4 vCPUs (AMD EPYC)."]}}